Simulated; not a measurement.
{"formula": "ZnGa2Te4", "space_group": "I-4", "property": "point defect", "of": {"defect": "interstitial Te"}, "method": {"name": "r²SCAN+rVV10 supercell at one k-point, searched from several starting structures in PBEsol, corrected for its size, and set against HSE06's band edges", "program": "VASP 6.6.1, with our DFT code for the band edges and the permittivity, and pydefect 0.10.1 for the correction"}, "notes": ["Charges from +4 to −2 were calculated, in a supercell of 56 atoms whose images lie 11.9 Å apart. There, at one mean-value k-point, away from Γ, VASP relaxed 23 defect structures with PBEsol, and then, with r²SCAN+rVV10, the best at each charge that the defect held. A relaxation stops, often at its first step in the second functional, once it is predicted to gain under 4 meV more in the first or 8 meV in the second, and that gain is counted. One that runs out of steps may have up to 50 meV left. The size correction (after Kumagai and Oba) uses a static permittivity of 11.4 to 11.9 by axis.", "The remaining notes are on the crystal's structure and ground state.", "The gap in r²SCAN+rVV10 is typically 20 to 30% too narrow, by our tests.", "With spin–orbit coupling a gap in r²SCAN+rVV10 is usually too narrow, so it needn't be nearer the real one than the gap without."], "caution": "Some of these results are doubtful; see the notes after them.", "values": {"host_band_gap_eV": 1.8, "stable_charges": [2, 0, -1], "further_charges_may_be_stable": true, "transition_levels": [{"charges": "+2/0", "above_valence_band_eV": 0.26, "below_conduction_band_eV": 1.54}, {"charges": "0/-1", "above_valence_band_eV": 1.53, "below_conduction_band_eV": 0.28}], "formation_energy_with_fermi_level_at_valence_band_top_eV": {"+4": 2.59, "+3": 1.94, "+2": 1.64, "+1": 1.96, "0": 2.16, "-1": 3.69, "-2": 6.04}, "formation_energy_with_fermi_level_in_mid_gap_eV": 2.16, "growth_for_these_energies": {"favours_the_defect": "most", "chemical_potentials_from_elements_at_0_K_eV": {"Te": 0.0}, "in_equilibrium_with": ["elemental Te"]}, "opposite_growth": {"chemical_potentials_from_elements_at_0_K_eV": {"Te": -0.4}, "in_equilibrium_with": ["solid ZnTe from the Materials Project", "solid GaTe from the Materials Project"], "adds_to_formation_energy_eV": 0.4}, "unpaired_electrons": {"+2": 0, "0": 0, "-1": 1}, "capture_of_a_carrier": {"charge_before": 2, "captures": "electron", "zero_phonon_line_eV": 1.48, "relaxation_energy_eV": 0.76, "mean_phonon_energy_meV": 11, "huang_rhys_factor": 70.8, "classical_barrier_to_nonradiative_capture_eV": 0.17, "emission_peak_if_radiative_eV": 0.72, "emission_width_at_300_K_eV": 0.47}}, "structure": {"cell": {"a": 5.971, "c": 11.811}, "sites": [["Zn", "2a", 0, 0, 0], ["Ga", "2b", 0, 0, 0.5], ["Ga", "2c", 0, 0.5, 0.25], ["Te", "8g", 0.2327, 0.2645, 0.6335]], "relaxed_in": "r²SCAN+rVV10", "starting_structure": "a calculated one from the Materials Project"}, "ground_state": {"method": "r²SCAN+rVV10", "program": "our DFT code", "energy_above_hull_meV_per_atom": 0, "magnetic_order": "none"}, "notes_on_the_results": {"notes": ["Aligned by the mean electrostatic potential, HSE06's valence-band top lies 0.21 eV below r²SCAN+rVV10's, and its conduction-band bottom 0.22 eV above r²SCAN+rVV10's, whose gap is 1.37 eV with the supercell's settings. These values leave out spin–orbit coupling, which narrows the ground state's gap by 0.27 eV. Unless it is said below, a deep level stays put while those edges move, so its depth changes by that edge's shift.", "The level (+2/0) takes more than one electron at once, but there the charge +1 lies 0.06 eV higher, so near that a negative U isn't shown.", "At a charge of −1, with one unpaired electron and 38% of the atoms' spin on one Ga, it has 1 Ga at 2.58 Å and 2 Te at 2.83 to 3.00 Å, and one Ga atom has moved 1.2 Å away from it. At a charge of 0, it has 1 Ga at 2.49 Å and 1 Te at 2.79 Å, and one Te atom has moved 0.9 Å away from it. At a charge of +2, it has 3 Te at 2.85 to 2.91 Å, and 2 Te atoms have moved 0.7 Å away from it.", "At a charge of −2 it or the atoms near it can rearrange, but the best such structure that was found misses being stable by 0.55 eV where it comes nearest: it has 2 Ga at 2.57 to 2.68 Å and 2 Te at 2.98 to 3.08 Å, and one Te atom has moved 1.2 Å away from it.", "At a charge of +2 the defect can capture an electron from the conduction-band bottom, which frees 1.48 eV. The atoms then move, by 18.5 amu^½ Å in mass-weighted distance, and give 0.76 eV to phonons, so the emission peaks at 0.72 eV. Of that relaxation, 0.06 eV is the correction for the cell's size, mostly for the ions' polarisation beyond it. The motion and its forces are only those within the cell. By the forces that set off that motion, the phonons' mean energy is 11 meV, and so the Huang–Rhys factor is 71. That makes the band 0.21 eV wide at half its height in the cold, and 0.47 eV at 300 K. The two states' parabolas cross 0.17 eV up, which is the classical barrier to capture without light. Any error in HSE06's gap passes into these energies. This capture is at the level (+2/+1), 0.32 eV above the valence-band top and 1.48 eV below the conduction-band bottom. That isn't among the levels above, since the state at a charge of +1 misses being stable by 0.06 eV where it comes nearest. In that state, with one unpaired electron and 70% of the atoms' spin on two Te, it has 1 Zn at 2.74 Å and 3 Te at 2.75 to 3.26 Å, and one Te atom has moved 1.5 Å away from it. Stiff modes rule the phonons' mean energy, so the Huang–Rhys factor is a lower bound. In our tests in GaN, this method's emission peaks were 0.15 to 0.9 eV too low.", "That near the valence-band top, and at so high a charge, (+2/0) may not lie in the gap at all, given the error of the correction for the cell's size.", "The size correction reaches 2.9 eV, so the energy at a charge of +4 and +3 is less sure. Each charge's spin was chosen at a k-point that splits degenerate levels, and in PBEsol unless another came close there, so a higher one may be the true one. Only its likeliest places were calculated, so a lower one may have been missed. Only the nearest neighbours are listed, so longer bonds may be left out."], "on_the_method": {"known_error": "This sort of defect wasn't checked systematically, but donors' levels deeper than 0.1 eV were 0.4 eV from measured ones on average, and anion vacancies' 0.6 eV; formation energies were 0.5 eV off for Schottky and Frenkel pairs, nearly all in halides, and a like calculation of neutral oxygen vacancies was 0.8 eV off."}}, "run_times": {"this_property": ["Our DFT code, r²SCAN single point, 2 runs (7 atoms): 6 s (4×4×4 k-mesh) and 13 s (200 k-points) on 4 vCPUs.", "Our DFT code, r²SCAN single point with band energies, 2 runs (7 atoms, 4×4×4 k-mesh): 8 s (bands at 27 k-points) and 18 s (bands at 62 k-points) on 4 vCPUs.", "Our DFT code, HSE06 single point with band energies (7 atoms, 75 k-points, bands at 4 k-points): 1.8 min on 16 vCPUs (AMD EPYC).", "Our DFT code, r²SCAN single point with band energies (7 atoms, 5×5×5 k-mesh, bands at 4 k-points): 9 s on 4 vCPUs (AMD EPYC).", "Our DFT code, r²SCAN DFPT Γ-point phonons, permittivity and Born charges with their ground state (7 atoms, 75 k-points, 7×7×7 k-mesh for the density and further k-points of its own for the field's response): 65 s on 16 vCPUs (AMD EPYC).", "pydefect, finite-size charge corrections, 26 runs: 2 to 3 s each on 4 vCPUs, summing to 57 s.", "Its runs, timed or not, include those on the perfect crystal, and any on an element, but not those behind its hull of competing phases."]}}